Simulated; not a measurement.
{"material": "amorphous Si₆₅B₃₅ oxide", "nominal_atomic_percent": {"B": 12.39, "O": 64.6, "Si": 23.01}, "how_its_cells_were_made": "The learned potential PET-MAD-S 1.6 cooled 6 melts of about 98 atoms (starting temperature 4400 to 4500 K) at 120 K/ps, with its pressure corrected to DFT's, to 45% of their starting temperature, and then to 300 K in a few ps. VASP, in r²SCAN+rVV10 without spin, then relaxed each glass's atoms and volume at 0 K. Springs kept the hot anions from pairing. So fast a quench leaves more disorder than a real glass has, and the composition may really crystallise or unmix.", "cells": 6, "density": {"method": "The volume that VASP's r²SCAN+rVV10 gave after the learned potential's quench.", "known_error": "It was 4% from the measured density (root mean square) in 45 oxide glasses and dense films.", "g_per_cm3": 2.08}, "thermal_conductivity": {"method": "Calculated by the harmonic theory of Allen and Feldman, in r²SCAN+rVV10 without spin, by our plane-wave PAW DFT code. That relaxed each cell's atoms again at its volume, to 0.003 eV/Å, and found its force constants by perturbation theory, at 500 eV and Γ. They were interpolated to 4×4×4 wavevectors, with the long-ranged forces of the Born charges. A mode's diffusivity sums its couplings to the others by the heat flux, and we gave that sum's delta function a Gaussian's standard deviation of 1.7 to 1.8 meV, which is four spacings of the lower half of the modes. The modes have Bose–Einstein statistics, and the structure is frozen at every temperature. Anharmonicity, the long free paths of sound waves, any electrons' heat and a film's interfaces are left out.", "known_error": "It usually reads low, and it failed its check on films. For about 55 bulk oxide glasses at room temperature, it gave a median 0.8 of the measured value, and 0.65 to 1.1 for eight in ten. About a quarter of those were measured as diffusivities, which we multiplied by our own heat capacities. For 19 oxide and nitride films the median was 0.8 too, but that range was 0.5 to 1.6, and it predicted the changes between one laboratory's films no better than assuming none. In–Zn and In–Ga–Zn oxides read 0.45 to 0.75, and no oxide of Hf or Zr could be checked. Other temperatures are nearly unchecked, and the cold values can be much lower still, as Si₃N₄'s was at 100 K.", "numerical_tests": "In tests on three to fourteen oxide cells each, other k-points, a higher cutoff or HSE06 moved the value at 300 K by under 2%. Twice the atoms moved Al₂O₃'s by 2%, and SiO₂'s by −1 ± 8%. VASP's force constants, with our own sum, agreed within 3% in two cells.", "cautions": ["Some of these results are doubtful; see the notes after them."], "at_300_k_w_per_m_k": 0.812, "its_standard_error_over_the_cells": 0.03, "by_cell_at_300_k_w_per_m_k": {"1": 0.849, "2": 0.811, "3": 0.903, "4": 0.734, "5": 0.821, "6": 0.752}, "thermal_diffusivity_at_300_k_mm2_per_s": 0.506, "by_temperature_w_per_m_k": {"100 K": 0.406, "150 K": 0.557, "200 K": 0.667, "250 K": 0.749, "300 K": 0.812, "400 K": 0.901, "500 K": 0.96, "600 K": 1.0}, "notes_on_the_results": {"cautions": ["In cells 2 and 4, some interpolated modes away from Γ are imaginary, and are left out."]}}, "minimum_thermal_conductivity": {"method": "Cahill and Pohl's formula, for comparison, with the speeds of sound from Voigt's averages of VASP's r²SCAN+rVV10 elastic constants. For those a learned potential proposed how the ions follow a strain.", "known_error": "For about 75 oxides and nitrides, the value at 300 K was a median 1.0 times the measured one, and 0.7 to 1.6 for eight in ten. Such cells' Young's moduli average about a fifth under the measured ones, so the speeds are probably a tenth low.", "longitudinal_and_transverse_speeds_km_per_s": [5.08, 2.92], "at_300_k_w_per_m_k": 0.91, "at_high_temperature_w_per_m_k": 1.0}, "thermodynamics": {"method": "Our harmonic sums over the same r²SCAN+rVV10 modes of our DFT code, at constant volume.", "known_error": "They weren't checked against measurements. They leave out anharmonicity, expansion, the glass transition and the configurational entropy.", "heat_capacity_j_per_g_k": {"100 K": 0.286, "150 K": 0.434, "200 K": 0.563, "250 K": 0.674, "300 K": 0.771, "400 K": 0.924, "500 K": 1.03, "600 K": 1.11}, "vibrational_entropy_at_300_k_j_per_k_and_mole_of_atoms": 13.9, "zero_point_energy_mev_per_atom": 113.0}, "vibrations": {"method": "Our sums over the same harmonic r²SCAN+rVV10 modes and Allen–Feldman diffusivities of our DFT code, with the cells pooled. A participation ratio is 1 where all atoms share a mode's energy equally.", "known_error": "They weren't checked against measurements. In four cells of various glasses, VASP's wavenumbers agreed within about 5 cm⁻¹ (root mean square). So small a cell describes the lowest band poorly, and overstates a localised mode's participation ratio.", "columns": ["per cent of the modes", "their mean diffusivity in mm²/s", "per cent of the conductivity at 300 K", "their mean participation ratio at Γ", "per cent of the infrared intensity at Γ, by the Born charges of every cell"], "by_wavenumber_per_cm": {"0 to 100": [7.4, 0.819, 21.2, 0.47, 0.0], "100 to 200": [10.6, 0.681, 24.4, 0.44, 0.1], "200 to 300": [10.0, 0.6, 18.8, 0.44, 0.4], "300 to 400": [11.0, 0.481, 14.9, 0.44, 2.1], "400 to 500": [10.2, 0.346, 8.7, 0.42, 6.8], "500 to 600": [5.5, 0.273, 3.1, 0.36, 2.8], "600 to 700": [7.2, 0.306, 3.6, 0.26, 3.0], "700 to 800": [5.8, 0.328, 2.6, 0.3, 2.6], "800 to 900": [5.6, 0.152, 0.9, 0.21, 4.5], "900 to 1000": [4.5, 0.086, 0.3, 0.15, 6.8], "1000 to 1100": [6.1, 0.131, 0.5, 0.15, 24.6], "1100 to 1200": [6.5, 0.236, 0.7, 0.21, 16.6], "1200 to 1300": [2.6, 0.123, 0.1, 0.09, 5.0], "1300 to 1400": [3.6, 0.254, 0.2, 0.11, 15.3], "1400 to 1500": [3.2, 0.294, 0.2, 0.11, 8.6], "1500 to 1600": [0.2, 0.151, 0.0, 0.03, 0.6]}}, "dielectric_response": {"method": "Perturbation theory in r²SCAN+rVV10 by our DFT code, on a shifted 2×2×2 mesh, with the ions' part from the harmonic modes at Γ. One soft mode can dominate that part in a cell, so these are medians over every cell.", "known_error": "These weren't themselves checked against measurements. In 356 oxide cells both constants were a median 2% above those of a method in VASP, whose static constant erred by about 25% against measured oxides. That one was 1.6 to 1.8 times too high for five of nine films with much La or Zr, and only 0.4 to 0.6 of the four highest measured constants, those of Nb₂O₅, SrTa₂O₆, LaLuO₃ and a bismuth borate.", "electronic_dielectric_constant": 2.12, "static_dielectric_constant": 3.63, "mean_born_charges_e": {"B": 2.25, "O": -1.57, "Si": 3.23}}, "run_times": ["r²SCAN+rVV10 relaxation, perturbation theory with a field and Allen–Feldman sums in our DFT code, 6 runs (96 to 99 atoms): 324 to 422 s each on 16 vCPUs (AMD EPYC)."]}